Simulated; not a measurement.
{"formula": "CaPdP2O7", "space_group": "Imma", "property": "point defect", "of": {"defect": "Ho on Ca's site"}, "method": {"name": "r²SCAN supercell at one k-point, searched from several starting structures in PBEsol, corrected for its size, and set against HSE06's band edges, with the 4f electrons of Ho held in the core, as many as Ho³⁺ has", "program": "VASP 6.6.1, with our DFT code for the band edges and the permittivity, and pydefect 0.10.1 for the correction", "known_error": "This sort of defect wasn't checked systematically, but donors' levels deeper than 0.1 eV were 0.4 eV from measured ones on average, and anion vacancies' 0.6 eV; any level at which the 4f shell of Ho gains or loses an electron is missing, and so is any charge that needs one; formation energies were 0.5 eV off for Schottky and Frenkel pairs, nearly all in halides, and a like calculation of neutral oxygen vacancies was 0.8 eV off."}, "notes": ["Charges from +1 to −1 were calculated, in a supercell of 110 atoms whose images lie 11.5 Å apart. There, at one mean-value k-point, away from Γ, VASP relaxed ten defect structures with PBEsol, and then, with r²SCAN, the best at each charge that the defect held. A relaxation stops, often at its first step in the second functional, once it is predicted to gain under 4 meV more in the first or 8 meV in the second, and that gain is counted. One that runs out of steps may have up to 50 meV left. The size correction (after Kumagai and Oba) uses a static permittivity of 6.6 to 15.7 by axis.", "O₂ is taken as no richer than at 1000 K and 1 bar, and all else is at 0 K.", "Only the nearest neighbours are listed, so longer bonds may be left out."], "caution": "Some of these results are doubtful; see the notes after them.", "structure": {"cell": {"a": 5.873, "b": 12.963, "c": 7.26}, "sites": [["Ca", "4a", 0, 0, 0], ["Pd", "4c", 0.25, 0.25, 0.25], ["P", "8h", 0, 0.1398, 0.5616], ["O", "4e", 0, 0.25, 0.6632], ["O", "8h", 0, 0.0574, 0.7031], ["O", "16j", 0.2192, 0.1374, 0.4434]], "relaxed_in": "r²SCAN", "starting_structure": "a calculated one from the Materials Cloud three-dimensional crystals database, as copied in the data set Massive Atomic Diversity"}, "values": {"host_band_gap_eV": 2.37, "stable_charges": [1, 0], "transition_levels": [{"charges": "+1/0", "above_valence_band_eV": 2.08, "below_conduction_band_eV": 0.29}], "formation_energy_with_fermi_level_at_valence_band_top_eV": {"+1": 0.17, "0": 2.25}, "formation_energy_with_fermi_level_in_mid_gap_eV": 1.36, "growth_for_these_energies": {"favours_the_defect": "most", "chemical_potentials_from_elements_at_0_K_eV": {"Ho": -10.27, "Ca": -7.67}, "in_equilibrium_with": ["elemental Pd", "solid HoPO₄ from the Materials Project", "solid PdP₂O₆ from the Materials Project"]}, "unpaired_electrons_outside_4f_shells": {"+1": 0, "0": 1}}, "ground_state": {"method": "r²SCAN", "program": "our DFT code", "energy_above_hull_meV_per_atom": 0, "magnetic_order": "none"}, "notes_on_the_results": {"notes": ["Aligned by the mean electrostatic potential, HSE06's valence-band top lies 0.99 eV below r²SCAN's, and its conduction-band bottom 0.66 eV above r²SCAN's, whose gap is 0.72 eV with the supercell's settings. Unless it is said below, a deep level stays put while those edges move, so its depth changes by that edge's shift.", "At a charge of 0 the electron has a wide orbital made of the band's own states, so that electron's energy is counted from the conduction-band bottom, and moves with it from r²SCAN to HSE06.", "At a charge of +1, it has 6 O at 2.22 to 2.37 Å, where Ca had 6 O at 2.28 to 2.46 Å. At a charge of 0, with one unpaired electron and 64% of the atoms' spin on five Pd, it has 6 O at 2.21 to 2.36 Å, where Ca had 6 O at 2.28 to 2.46 Å.", "The following capture's numbers are only for information, and aren't settled, since a carrier has a wide orbital, which so small a cell confines. At a charge of 0 the defect can capture a hole from the valence-band top, which frees 2.08 eV. The atoms then move, by 0.7 amu^½ Å in mass-weighted distance, and give 0.35 eV to phonons, so the emission peaks at 1.73 eV. Of that relaxation, 0.25 eV is the correction for the cell's size, mostly for the ions' polarisation beyond it. The motion and its forces are only those within the cell. By the forces that set off that motion, the phonons' mean energy is 75 meV, and so the Huang–Rhys factor is 4.7. That makes the band 0.38 eV wide at half its height in the cold, and 0.40 eV at 300 K. The two states' parabolas cross 2.2 eV up, which is the classical barrier to capture without light. Any error in HSE06's gap passes into these energies.", "The 4f electrons of Ho are held in the core, so any band edge, level or trapping that they would bring is left out. This method has missed carriers that trap themselves on low-spin Co in its oxides, so it may miss one on Pd here, and a level near a band edge may in truth be deeper. Not every starting structure settled in the search for a distortion that traps an electron at a charge of +1, so a lower state at a charge of 0 may have been missed. At a charge of −1 the extra electrons spread widely from each of the search's usual starting structures that settled in PBEsol, whose conduction band lies too low. So four distorted starting structures were relaxed again at a k-point where that band lies 0.10 eV higher. None gave a settled structure with those electrons localised in the gap. A DX centre isn't ruled out.", "These further numbers aren't settled. At a charge of 0 the search for a trapped electron found one that is bound by 0.66 eV, but its level reached the gap's other edge, where this method can't follow it. The distortion that traps the electron costs 0.86 eV, so that its light would peak at 0.86 eV.", "The remaining notes are on the crystal's structure and ground state.", "In our tests on compounds of Rh, Ir, Pd, Pt or Au with oxygen or a halogen, so narrow a gap in r²SCAN was typically 45 to 65% narrower than HSE06's, which may itself be too wide."]}, "run_times": {"this_property": ["Our DFT code, r²SCAN single point (22 atoms, 32 k-points): 9 s on 4 vCPUs (AMD EPYC).", "Our DFT code, HSE06 single point with band energies (22 atoms, 75 k-points, bands at 2 k-points): 2.6 min on 16 vCPUs (AMD EPYC).", "Our DFT code, r²SCAN single point with band energies (22 atoms, 75 k-points, bands at 4 k-points): 14 s on 4 vCPUs (AMD EPYC).", "Our DFT code, r²SCAN DFPT Γ-point phonons, permittivity and Born charges with their ground state (22 atoms, 135 k-points, further k-points of its own for the field's response): 3.1 min on 16 vCPUs (AMD EPYC).", "pydefect, finite-size charge corrections, 14 runs: 2 to 4 s each on 4 vCPUs, summing to 38 s.", "Its runs, timed or not, include those on the perfect crystal, and any on an element, but not those behind its hull of competing phases."]}}